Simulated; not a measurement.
{"formula": "Nb3ZnN", "space_group": "Cmcm", "property": "orbital make-up of the electronic states", "method": {"name": "r²SCAN, with Löwdin's projections of the states", "program": "our DFT code", "known_error": "In our tests on 61 crystals, our DFT code and VASP agreed within 0.05 eV on a centre and 1 point on a share nine times in ten, but another choice of orbitals often changes a share by 10 to 60% of itself, and typically moves a centre by 0.1 eV, or by 0.3 for an early metal's d and 0.7 for a metal's p."}, "notes": ["Our DFT code projects the states on free atoms' orbitals, made orthogonal by Löwdin's method, and our own script averages over energy, so counts and shares are approximate.", "A shell's centre is the mean energy of the middle 80% of its filled states, over all its element's atoms, and its marks are the means around their 10% and 90% points. Its count includes its share of the bonds, so a formally empty shell has one too.", "What a shell has below the lowest energy that is counted, as in the 2s bands of N, O and F, is left out, so its count can be short.", "In our tests against measurement (in arXiv:1505.05245 and arXiv:2007.11150), r²SCAN put the d states of Zn and Cd 1.6 to 3.2 eV too high.", "Energies are from the Fermi level, and states are counted down to −12 eV, or −17 for Zn 3d. A shell may have gaps between its marks, so its centre is a mean and needn't be a level. Weight in a distant band can pull a mark far out, and the centre too.", "Densities of states are of both spins, and are converged to about 5%, except beside narrow peaks and in dips. Those at the Fermi level are averaged over about 0.1 eV, so beside a steep edge they take in its tail.", "The rest of the states lies in shells that aren't named, such as most elements' outer s, or in no orbital, as between the atoms. Most metals' empty p shells aren't projected on, so their neighbours' counts and shares take in part of that weight."], "structure": {"cell": {"a": 3.23, "b": 10.693, "c": 8.359}, "sites": [["Nb", "4c", 0, 0.0474, 0.25], ["Nb", "8f", 0, 0.3677, 0.0483], ["Zn", "4c", 0, 0.744, 0.25], ["N", "4a", 0, 0, 0]], "relaxed_in": "r²SCAN", "starting_structure": "a calculated one from the Alexandria database"}, "values": {"filled_shells": {"Nb 4d": {"electrons_per_atom": 4.2, "centre_eV": -2.46, "lower_mark_eV": -6.3, "upper_mark_eV": -0.5}, "Zn 3d": {"electrons_per_atom": 9.9, "centre_eV": -7.39, "lower_mark_eV": -7.5, "upper_mark_eV": -7.1}, "N 2p": {"electrons_per_atom": 4.0, "centre_eV": -6.03, "lower_mark_eV": -7.1, "upper_mark_eV": -4.2}}, "states_at_the_fermi_level_per_eV_per_atom": 0.44, "mean_states_per_eV_per_atom_in_ranges_from_the_fermi_level": {"−1.5 to 0 eV": 0.65, "−0.3 to 0 eV": 0.45, "0 to 0.3 eV": 0.47, "0 to 1.5 eV": 0.53}, "shares_at_the_fermi_level_percent": {"Nb 4d": 88, "N 2p": 3, "Zn 3d": 1, "the rest": 9}, "states_at_the_fermi_level_per_eV_per_atom_of_its_element": {"Nb 4d": 0.64, "Zn 3d": 0.025, "N 2p": 0.059}}, "ground_state": {"method": "r²SCAN", "program": "our DFT code", "energy_above_hull_meV_per_atom": 60, "magnetic_order": "none"}, "notes_on_the_results": {"notes": ["Within 1.5 eV of the Fermi level the density of states, per eV and atom and averaged over about 0.1 eV, is highest (0.84) at −1.10 eV. Within 1.5 eV of the Fermi level it is lowest (0.42) at −0.10 eV."]}, "run_times": {"this_property": ["Our DFT code, r²SCAN single point with density of states (10 atoms, 605 k-points, 3,528-point k-mesh for the density of states): 29 s on 16 vCPUs (AMD EPYC)."]}}